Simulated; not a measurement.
{"formula": "CaY2Au4In", "space_group": "R-3m", "property": "optical response and colour of a metal", "method": {"name": "r²SCAN", "program": "dft", "known_error": "In our tests on 21 metals, its reflectance near 633 nm missed the measured one by 4 percentage points in the median, but by 19 to 28 in copper, TiN and AuAl₂, and in an earlier test by 38 in VN."}, "notes": ["The spectrum is that of independent particles, without local fields or spin–orbit coupling. The free electrons' damping isn't calculated, but taken as 0.1 eV. The transitions between bands are smeared by 0.1 eV, and their lifetimes, which would smooth peaks and dips, are left out.", "A reflectance is a flat surface's at normal incidence, and the colour is that of its mirror reflection in daylight. They and ε are means over polarisations. The film is free-standing and has that mean ε, and the sunlight is AM1.5G. The sphere is far smaller than the wavelength, and a value for a range is a mean over photon energy.", "r²SCAN puts the filled d bands of Au too high, so any transitions from them begin too low, in a true metal by some tenths of an eV.", "The lowest plasmon is taken as the first energy at which ε₁ rises through zero with an ε₂ under 2, or under 5 if that zero is sharp. The strongest peak of energy loss can lie far higher. Over 8 eV ε₁ often grazes zero, so the plasmon can be many eV wide, and another zero could have counted. Its energy hasn't been tested against measurement."], "values": {"unscreened_plasma_energy_of_free_electrons_eV": 3.87, "least_unscreened_plasma_energy_over_polarisations_eV": 3.79, "polarisation_of_plasmon_and_onset": "none, as they are those of the mean ε", "lowest_plasmon_eV": 11.86, "interband_onset_eV": null, "reflectance_percent": {"450 nm": 51, "550 nm": 59, "633 nm": 62, "650 nm": 63}, "permittivity_at_633_nm": {"ε1": -8.2, "ε2": 15}, "interband_ε2": {"0.5 eV": 83, "0.75 eV": 66, "1 eV": 40, "1.25 eV": 36, "1.5 eV": 21, "2 eV": 15, "3 eV": 8.3, "5 eV": 5.3}, "plasmonic_quality_−ε1/ε2_at_633_nm": 0.54, "colour_CIELAB": {"L*": 82, "a*": -1, "b*": 7, "C*": 7}, "sunlight_absorbed_by_an_opaque_piece_percent": 35, "daylight_through_a_10_nm_film_percent": 31, "width_of_hyperbolic_range_eV": 0.0, "absorption_of_a_small_sphere_in_water_um2_per_um3": {"400 to 700 nm": 24, "700 to 1350 nm": 4.6}, "mean_interband_ε2_from_800_to_2500_nm": 46}, "structure": {"cell": {"a": 4.965, "c": 24.755}, "sites": [["Ca", "3a", 0, 0, 0], ["Y", "6c", 0, 0, 0.2449], ["Au", "6c", 0, 0, 0.1217], ["Au", "6c", 0, 0, 0.3739], ["In", "3b", 0, 0, 0.5]], "relaxed_in": "r²SCAN", "starting_structure": "a calculated one from the Alexandria database"}, "ground_state": {"method": "r²SCAN", "program": "dft", "energy_above_hull_meV_per_atom": 52, "magnetic_order": "none"}, "notes_on_the_results": {"notes": ["The free electrons' plasma energy is 3.87 eV (3.8 across c and 4.0 along c). The mean ε₁ first rises through zero at 5.15 eV, but with an ε₂ of 5.2 that is too damped to count as a plasmon. The lowest zero that is sharp, or has little loss, is the plasmon at 11.86 eV.", "The mean ε₂ of the transitions between bands is already over 1 at 0.3 eV, the lowest energy that is looked at, so no onset is given. A clear window, in which it stays under 1 just above the plasmon, is looked for only where the plasmon lies under 5 eV.", "The absorption of a small sphere of it in water has no strong, clear peak between 0.5 and 5 eV, but rises to 72 μm² per μm³ by 5 eV. The sphere's plasmon needs ε₁ near −3.5 and a small ε₂.", "From 5.82 eV to 6.89 eV, ε₁ is negative for one polarisation and positive for another, and that is the widest of several such stretches. But to count as hyperbolic it has to be larger in size than ε₂ in both, and no such range is 0.05 eV wide. Within that stretch it comes nearest at 6.67 eV, where ε is −0.45 + 5.5i across c and 0.49 + 6.0i along c."]}, "run_times": {"this_property": ["r²SCAN single point with independent-particle optics (8 atoms, 392 k-points, 127 bands, k·p interpolation between the k-points): 95 s on 4 vCPUs (AMD EPYC)."]}}